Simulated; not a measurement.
{"formula": "Am(CN2)Cl", "space_group": "P2_1/m", "property": "Bader charges", "method": {"name": "r²SCAN, with Bader's analysis of the density", "program": "our DFT code", "known_error": "In our tests on over 100 crystals, our DFT code's and VASP's mean charges of an element differed by 0.01 e in the median, and by about 0.3 e at most, in perchlorates, where our DFT code's match a calculation with all the electrons."}, "notes": ["A Bader charge is not an oxidation state: in a salt it's usually smaller, and in an alloy it also counts how the atoms share the space.", "Our own script averages the atoms' charges, and gives any maximum of the density on a bond between two like atoms of a non-metal or metalloid to those atoms.", "The values leave out spin–orbit coupling.", "The remaining notes are on the crystal's structure and ground state.", "Nearly all the compounds of Am from which the hull is built are copies of like elements' compounds, so a missing competing phase is likelier than usual.", "A partly filled 5f shell has several states in r²SCAN, and a calculation can end in one that is up to 0.1 eV per atom above the lowest, with another gap and another ranking of the magnetic orders. In our tests against measurement, r²SCAN bound trivalent americium too weakly, by about 0.8 eV for each Am atom, and tetravalent by 0.4. So it can make americium divalent where it really isn't.", "The ground state's moments on americium are the spins alone, without the orbital moments that spin–orbit coupling brings. In trivalent americium, the usual kind, the orbital moment cancels the spin, so americium may really have no moment.", "r²SCAN puts the filled 5f levels of americium too high and the empty ones too low, so the real gap may be much wider than r²SCAN's, as it was by 1.5 to 2 eV in our tests of three dioxides.", "r²SCAN can choose the wrong magnetic order, or give one to a crystal that really has none."], "structure": {"cell": {"a": 5.256, "b": 3.92, "c": 7.464, "beta": 101.51}, "sites": [["Am", "2e", 0.1731, 0.25, 0.2347], ["C", "2e", 0.3544, 0.25, 0.858], ["N", "2e", 0.1282, 0.25, 0.8824], ["N", "2e", 0.5777, 0.25, 0.8388], ["Cl", "2e", 0.7429, 0.25, 0.4564]], "relaxed_in": "r²SCAN", "starting_structure": "a guess, made by putting other elements into another crystal's structure, with its cell estimated from like compounds, by learned potentials and a fit to DFT's volumes"}, "values": {"mean_charges_e": {"Am": 2.07, "C": 1.79, "N": -1.57, "Cl": -0.73}, "mean_basin_volumes_Å3": {"Am": 18.2, "C": 5.4, "N": 14.0, "Cl": 23.7}}, "ground_state": {"method": "r²SCAN", "program": "our DFT code", "energy_above_hull_meV_per_atom": 0, "magnetic_order": "ferromagnetic"}, "run_times": {"this_property": ["Our DFT code, r²SCAN single point with Bader charges (10 atoms, 280 k-points, spin-polarised): 17 s on 16 vCPUs (AMD EPYC)."]}}